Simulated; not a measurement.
{"formula": "Zr3Co8Ni", "space_group": "R3m", "property": "magnetic ground state among collinear orders", "method": {"name": "r²SCAN", "program": "dft", "known_error": "On metals of V to Ni other than oxides and halides in our tests, it told rightly whether a magnet has a net moment or is an antiferromagnet in 82 of 96, made strong magnets' net moments 14% too large on average, and gave moments to 13 of 22 that have no magnetic order. Its competing phases and elements may have used any of our builds. Put on one zero, their energies agreed within 0.13 meV per atom in nine of ten, but about one magnetic run in fifty ended in another state."}, "notes": ["The moments are spins alone, and a site's is that within a sphere whose radius is about 0.4 of its atom's shortest bond.", "A label such as Zr1 counts that element's sites, in the structure's order.", "Moments that are too large can reverse the polarisation's sign, as they do in iron.", "r²SCAN puts the magnetic metals Cr, Fe and Co too low in energy beside many of their compounds, so one that has been made can seem unstable, most of all where that element is among its competing phases.", "In our tests r²SCAN made most magnetic metals' net moments too large, a few by over half. A weak moment can be several times too large, and even a large one may not be real."], "caution": "Some of these results are doubtful; see the notes after them.", "values": {"magnetic_order": "ferromagnetic", "kind_of_order_is_decided_in_this_method": true, "net_moment_μB_per_formula_unit": 10.23, "magnetisation_T": 0.75, "site_moments_μB": {"Zr1": -0.31, "Zr2": -0.37, "Zr3": -0.37, "Co1": 1.77, "Co2": 1.58, "Co3": 1.57, "Co4": 1.51, "Ni": 0.46}, "spin_polarisation_at_fermi_level_percent": -44, "list_of_orders": [{"order": "parallel spins", "energy_meV_per_magnetic_atom": 0}, {"order": "spins opposed in none of the Co1–Co3 pairs at 2.38 Å, none of the Co4–Co4 pairs at 2.38 Å, none of the Co1–Co4 pairs at 2.39 Å, all of the Co2–Co3 pairs at 2.42 Å and none of the Co2–Co4 pairs at 2.46 Å", "energy_meV_per_magnetic_atom": 29}, {"order": "spins opposed in none of the Co1–Co3 pairs at 2.38 Å, none of the Co4–Co4 pairs at 2.38 Å, none of the Co1–Co4 pairs at 2.39 Å, none of the Co2–Co3 pairs at 2.42 Å and all of the Co2–Co4 pairs at 2.46 Å", "energy_meV_per_magnetic_atom": 32}, {"order": "spins opposed in all of the Co1–Co3 pairs at 2.38 Å, none of the Co4–Co4 pairs at 2.38 Å, none of the Co1–Co4 pairs at 2.39 Å, none of the Co2–Co3 pairs at 2.42 Å and none of the Co2–Co4 pairs at 2.46 Å", "energy_meV_per_magnetic_atom": 62}]}, "structure": {"cell": {"a": 4.84, "c": 23.574}, "sites": [["Zr", "3a", 0, 0, 0], ["Zr", "3a", 0, 0, 0.1304], ["Zr", "3a", 0, 0, 0.5176], ["Co", "3a", 0, 0, 0.3197], ["Co", "3a", 0, 0, 0.8185], ["Co", "9b", 0.1673, 0.8327, 0.4011], ["Co", "9b", 0.1692, 0.8308, 0.9036], ["Ni", "3a", 0, 0, 0.6362]], "relaxed_in": "r²SCAN", "starting_structure": "a calculated one from the Alexandria database"}, "ground_state": {"method": "r²SCAN", "program": "dft", "energy_above_hull_meV_per_atom": 67}, "notes_on_the_results": {"notes": ["By their coarse meshes of k-points, the list's energies can be several meV off.", "The polarisation is averaged over about 0.1 eV, and is negative since it favours the minority spin.", "The opposed moments on Zr are too small to count in the order's name, and over 0.5 μB they would make it ferrimagnetic.", "This is the lowest state found from 20 collinear starts. The list's distances and energies, per Co, are from rougher runs with fewer k-points, on the structure relaxed from parallel spins. With the two compared states relaxed and with the full k-points, the best other state of short period (spins opposed in none of the Co1–Co3 pairs at 2.38 Å, 2/3 of Co4–Co4 at 2.38 Å, 1/3 of Co1–Co4 at 2.39 Å, 1/3 of Co2–Co3 at 2.42 Å and none of Co2–Co4 at 2.46 Å) lies 42 meV per Co higher. An order that turns over less often, as with two layers up and two down, or unevenly, as with one spin in four, lies closer to parallel spins, at +19.3 meV per Co with the full k-points, but isn't counted as the best other state. At least one more order whose period is longer than the shortest in its direction lies closer too, and isn't counted either. The list leaves out further states, from +35 up.", "The best other state, which lay at +59 meV per Co in the rougher runs, has relaxed into a structure that differs from the ground state's by a strain of up to 3.1% and shifts of up to 0.21 Å. A start with parallel spins that is relaxed from there reaches no clearly lower form."]}}